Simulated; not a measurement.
{"reaction": "[Ru(NO₃)(H₂O)₅]²⁺ + e⁻ ⇌ [Ru(NO₃)(H₂O)₅]⁺", "what": "Reduction of Ru(III) with 1 × nitrate, at a net charge of +2, to Ru(II), with no proton", "ligand": {"name": "nitrate", "as_a_neutral_molecule": "HNO₃", "SMILES_without_its_movable_protons,_and_with_its_donors_numbered": "[O-:1][N+]([O-:2])=[O:3]"}, "about": "An equilibrium in water at 25 °C and infinite dilution, of the sort that decides what wet etches, cleans and polishes dissolve and keep in solution. A complex here has one central atom, and is given in its lowest form found, with whatever number of bound waters that has. Ions and ligands are crossed to fill series, so many of these species would really precipitate, polymerise or react further, or form too slowly to be seen, and none of that is considered.", "series": ["Reduction of M(III) with 1 × nitrate, at a net charge of +2, to M(II), with no proton", "Reduction of Ru(III) with 1 × L, at a net charge of +2, to Ru(II), with no proton", "Reduction of Ru(III) with n × nitrate, at a net charge of +3 − n, to Ru(II), with no proton", "Reduction of Ru(III) with 1 × nitrate, at a net charge of q, to Ru(II), with no proton"], "method": {"solvent": "There are two models of the water, both inside a continuum. The fuller one gives each solute 12 explicit outer waters, beyond any that are bound to its centre. The other has no outer waters. The continuum has no hydrogen bonds, and hydrates small or highly charged ions too weakly, so without outer waters a reaction that neutralises charge is often too favourable by many powers of ten.", "structures": "The learned potential OrbMol-v2, with a cheap continuum and corrections from DFT, searched the number of bound waters, the donors, the protons' places, the shape and the conformation. The lowest forms were then relaxed in B3LYP-D4 by PySCF, in C-PCM water with SMD's radii, with def2-SVP on H to F, def2-TZVP on heavier atoms (less the main groups' f functions), and diffuse functions on N, chalcogens and halogens. They were ranked by their free energy in ωB97M-V, the main method, less 8 kJ/mol for each bound water, which is our estimate of its gain from outer waters. The lowest was given outer waters, as were any close second and any likely form with one or two more bound waters, which may last only among outer ones. The lowest of those was then taken, by that method and the potential's vibrations, or by DFT's own where those were in doubt. It's used in every method. The model with no outer waters uses the form from which that cluster was begun, which needn't be its own lowest. Except under its clusters, a species is described below as it is with no outer waters.", "outer_waters": "The learned potential searched about 250 arrangements of the outer waters on that form, and B3LYP-D4 relaxed the whole of the likeliest cluster in which the solute keeps its protons and ligands. Its vibrations are from one-sided differences of DFT's forces, less the potential's estimate of their anharmonic error. A solute X has the chemical potential of X(H₂O)₁₂, less that of (H₂O)₁₂ at a twelfth of the liquid's concentration. One minimum so stands for the liquid's many arrangements. Bound waters may come off as it relaxes, which leaves more than 12 outer ones, and those further ones are subtracted at water's own chemical potential. The solute's conformation isn't searched again among the waters, so it may keep an inner hydrogen bond that they would really open. A free ligand, or an ion with only water's ligands, usually has the mean of two or three independent searches. Any CCSD(T) value with outer waters is ωB97M-V's, plus what CCSD(T) changes in the reaction without them, in which each proton is for this counted as H₃O⁺ less H₂O. There is none if a species has another form among the waters.", "free_energies": "All methods share the terms for nuclear motion: a rigid rotor with B3LYP-D4's unscaled harmonic vibrations, from differences of its forces, with Grimme's free-rotor entropy for modes under about 100 cm⁻¹. Small imaginary wavenumbers, which waters' nearly free turns often give, count as real. The terms include the spin's multiplicity and the symmetry number, which for a complex and its clusters is that of its donors on the nearest ideal polyhedron, halved if it's chiral and its ligand isn't. A linear complex has the whole molecule's, if that is larger. Other forms, conformers and orbital degeneracy aren't counted. Solutes are at 1 mol/L, and water is the pure liquid.", "energies": "Final energies are single points by PySCF, in the def2-TZVPD basis with density fitting, in SMD's continuum of water at 25 °C, with SMD18's radii for Br and I and at least 2 Å for each metal. Elements past Kr have def2's scalar-relativistic core potentials, and there is no other relativity, no spin–orbit coupling and no counterpoise correction. The second continuum is C-PCM, with 1.2 times the van der Waals radii (1.32 Å for H, and at least 2.4 Å for metals) and no surface tensions. The values in a vacuum are on the same structures. There most ions with two or more negative charges don't bind their last electrons, which only the basis holds in. Open shells are unrestricted. Several fillings of the centre's open shell were tried where its levels lie close. ", "water": "With outer waters, a water molecule's chemical potential is the step from (H₂O)₁₂ to (H₂O)₁₃, by the means of about 16 searches of each. Without them, it's that of one molecule in the continuum, at 55.34 mol/L.", "protons": "With outer waters, the proton's chemical potential is calculated, as the step from (H₂O)₁₂ to H⁺(H₂O)₁₂. Without them it isn't calculated: its hydration free energy is −1112.5 kJ/mol, which Tissandier and colleagues derived from measurements (as given by Kelly, Cramer and Truhlar, J. Phys. Chem. B 111, 408).", "electrons": "The electron is at the standard hydrogen electrode, with H₂ gas at 1 bar calculated in the same method.", "properties": "Charges, spins and Wiberg's bond orders are of ωB97M-V's orbitals in SMD, in intrinsic atomic orbitals that are built on the free atoms' Hartree–Fock orbitals. The frontier levels are that calculation's too, where the lowest empty one is often a diffuse state, and the dipole is about the centre of mass.", "tests": "Of 464 species that were searched again with twice the starts, 13 came out over 14 kJ/mol lower with outer waters, which is 2.5 powers of ten in a constant, and 13 as much higher. The largest fall was 25 kJ/mol. Of 925 searches of outer waters on ions that had several, 1 ended over 25 kJ/mol above their middle one, or the lower of two. Such a stray is left out, but wouldn't be noticed in a complex with a ligand, which nearly always has only one. In 189 reactions with no outer waters, ωB97M-V/def2-QZVPPD was 2.9 kJ/mol from the main method on average (4.2% of their free energies' mean size). In 189 reactions with no outer waters, ωB97M-V by Psi4 was 0.9 kJ/mol from the main method on average (1.3% of their free energies' mean size).", "runs": "The runs below include those on rival forms, whose warnings needn't apply to the forms that are used."}, "results": [{"model": "with 12 outer waters", "equation": "[Ru(NO₃)(H₂O)₅]²⁺ + e⁻ ⇌ [Ru(NO₃)(H₂O)₅]⁺", "known_error": "Against 76 potentials that were measured, or follow from measured constants, ωB97M-V's values with 12 outer waters were 0.20 V off on average (34% of their mean size), with a mean error of +0.12. The other methods' average misses were: PBE0-D3(BJ) 0.19, r²SCAN-D4 0.31, CCSD(T) 0.08 (on 12). Between like-charged cases that differ only in the ion or the ligand, the 104 changes were off by 35% of their measured mean size, and 96% of the 83 of 0.2 V or more had the right sign. Within one oxidation state, the 46 changes were off by 14% of their measured mean size, and 100% of the 35 of 0.2 V or more had the right sign. The check of ωB97M-V, whose marks were 0.3 V, 50% and 85%, was passed. For the 13 with this case's charges, the mean error was +0.08, with a standard deviation of 0.17. For the 5 with this ion, the mean error was +0.05, with a standard deviation of 0.07. Too few have this ligand to give an error for those.", "scatter": "Independent searches of one solute's outer waters scatter by about 6 kJ/mol, which here is a standard deviation of about 0.08 in the value.", "standard potential against the hydrogen electrode, in V": {"ωB97M-V": 0.4, "PBE0-D3(BJ)": 0.27, "r²SCAN-D4": -0.04}, "agreement": "The 3 methods differ in sign, and span 0.44, or 110% of ωB97M-V's value. They share the structures and the model of the water, whose errors aren't in that spread."}, {"model": "with no outer waters", "equation": "[Ru(NO₃)(H₂O)₅]²⁺ + e⁻ ⇌ [Ru(NO₃)(H₂O)₅]⁺", "known_error": "Against 76 potentials that were measured, or follow from measured constants, ωB97M-V's values with no outer waters were 0.47 V off on average (83% of their mean size), with a mean error of +0.43. The other methods' average misses were: PBE0-D3(BJ) 0.36, r²SCAN-D4 0.27, LC-ωPBE-D3(BJ) 0.44, CCSD(T) 0.29 (on 12). Between like-charged cases that differ only in the ion or the ligand, the 104 changes were off by 29% of their measured mean size, and 99% of the 83 of 0.2 V or more had the right sign. Within one oxidation state, the 46 changes were off by 18% of their measured mean size, and 100% of the 35 of 0.2 V or more had the right sign. The check of ωB97M-V, whose marks were 0.3 V, 50% and 85%, was missed. For the 13 with this case's charges, the mean error was +0.54, with a standard deviation of 0.17. For the 5 with this ion, the mean error was +0.47, with a standard deviation of 0.24. Too few have this ligand to give an error for those.", "standard potential against the hydrogen electrode, in V": {"ωB97M-V": 1.01, "PBE0-D3(BJ)": 0.67, "r²SCAN-D4": 0.4, "LC-ωPBE-D3(BJ)": 0.7}, "agreement": "The 4 methods agree in sign, and span 0.61, or 60% of ωB97M-V's value. They share the structures and the model of the water, whose errors aren't in that spread.", "in_another_continuum": {"ωB97M-V in C-PCM": 1.46}}], "free_energy's_parts_kJ_per_mol, with H₂ as the reductant": {"ωB97M-V energy in a vacuum": 382.8, "ωB97M-V SMD solvation": 660.8, "the protons' cited hydration": -1112.5, "B3LYP-D4 nuclear motion, with spin and symmetry": -28.9, "total with no outer waters": -97.7, "ωB97M-V change to the model with outer waters": 59.6, "total with 12 outer waters": -38.2}, "species": [{"species": "[Ru(NO₃)(H₂O)₅]²⁺", "spin": "doublet", "spins_tried": ["doublet"], "ωB97M-V_⟨S²⟩": 0.752, "coordination_number": 6, "shape": "octahedral", "opposite_each_other": ["H₂O and H₂O", "H₂O and H₂O", "H₂O and O of NO₃"], "bonds_to_the_centre": [{"donor": "O of NO₃", "B3LYP-D4_lengths_Å": [2.0], "ωB97M-V_bond_orders": [0.49]}, {"donor": "H₂O", "B3LYP-D4_lengths_Å": [2.03, 2.032, 2.044, 2.086, 2.095], "ωB97M-V_bond_orders": [0.41, 0.4, 0.38, 0.35, 0.33]}], "ωB97M-V_charges_e": {"Ru": 1.43, "NO₃": -0.61, "H₂O, on average": 0.24}, "ωB97M-V_spin_on_the_centre": 0.91, "most_positive_proton": {"on": "O", "ωB97M-V_charge_e": 0.458, "B3LYP-D4_bond_length_Å": 0.975}, "ωB97M-V_levels_eV": {"highest filled": -10.538, "lowest empty": -1.786}, "ωB97M-V_dipole_D": 20.45, "ωB97M-V_SMD_solvation_energy_kJ_per_mol": -1042.4, "B3LYP-D4_zero_point_energy_kJ_per_mol": 382.1, "symmetry_number": 4, "searched": {"relaxations by the learned potential": 704, "constitutions ranked by DFT": 25, "forms that DFT began to relax": 11}, "B3LYP-D4_harmonic_wavenumbers_cm⁻¹": "19 35 53 140 149 156 166 176 191 198 208 212 230 230 264 278 315 331 398 426 431 439 450 494 510 526 615 727 753 785 790 799 806 832 850 874 986 1309 1552 1589 1591 1596 1598 1619 3557 3690 3692 3697 3705 3746 3772 3772 3772 3775", "B3LYP-D4_atoms_Å": "Ru 0.000 0.000 0.000; O 1.886 0.629 0.213; N 2.920 0.295 -0.540; O 3.981 0.813 -0.243; O 2.770 -0.488 -1.475; O 0.239 -1.151 1.657; O -1.977 -0.516 -0.072; O -0.189 1.156 -1.658; O -0.452 1.604 1.271; O 0.348 -1.627 -1.259; H -0.157 -0.825 2.487; H 0.042 -2.103 1.586; H -2.637 0.146 0.202; H -2.303 -0.939 -0.887; H -0.445 0.718 -2.490; H -0.702 1.981 -1.582; H 0.188 2.338 1.224; H -1.324 2.005 1.109; H 0.265 -2.494 -0.824; H 1.277 -1.556 -1.567", "its_clusters_with_outer_waters": [{"hydrogen_bonds_given_to_the_outer_waters": 9, "hydrogen_bonds_taken_from_them": 3, "ωB97M-V_charge_on_them_e": 0.72, "B3LYP-D4_bonds_to_the_centre_Å": {"O of NO₃": [2.05], "H₂O": [2.008, 2.019, 2.048, 2.09, 2.107]}, "ωB97M-V_chemical_potential_less_that_with_no_outer_waters_kJ_per_mol": -79.8}], "the_first_cluster's_B3LYP-D4_atoms_Å": "Ru 0.000 0.000 0.000; O 1.549 1.337 0.110; N 2.737 1.220 -0.392; O 3.509 2.161 -0.207; O 3.060 0.210 -1.023; O 0.734 -0.952 1.658; O -1.660 -1.147 0.090; O -0.604 0.909 -1.685; O -1.023 1.382 1.188; O 0.952 -1.471 -1.170; H 0.357 -0.623 2.530; H 0.660 -1.932 1.591; H -2.507 -0.616 0.114; H -1.750 -2.028 -0.378; H -1.238 0.400 -2.291; H -0.895 1.869 -1.641; H -0.758 2.350 1.074; H -1.998 1.310 0.988; H 1.015 -2.311 -0.634; H 1.866 -1.140 -1.301; O -3.955 2.345 -1.712; H -3.082 2.800 -1.719; H -3.998 1.876 -2.560; O 0.609 -3.466 0.551; H -0.240 -3.745 0.139; H 1.139 -4.269 0.669; O -0.555 -2.576 -3.259; H -0.105 -3.002 -4.005; H 0.146 -2.172 -2.702; O -2.206 -0.406 -3.255; H -1.697 -1.243 -3.384; H -3.005 -0.667 -2.770; O -0.360 0.301 3.674; H -0.781 0.854 2.981; H -1.093 -0.145 4.128; O -3.473 0.704 0.394; H -4.258 0.631 0.988; H -3.735 1.256 -0.387; O 2.235 4.485 0.934; H 2.695 3.687 0.604; H 2.575 4.615 1.833; O -5.650 0.494 2.047; H -5.873 -0.425 2.267; H -5.517 0.923 2.907; O -0.428 3.908 0.864; H 0.535 4.137 0.924; H -0.910 4.499 1.492; O -1.687 -3.547 -0.985; H -1.377 -3.407 -1.911; H -2.509 -4.059 -1.036; O -1.400 3.413 -1.576; H -1.043 4.000 -2.259; H -1.044 3.736 -0.705; O -1.796 5.530 2.598; H -2.726 5.634 2.340; H -1.833 5.157 3.493"}, {"species": "[Ru(NO₃)(H₂O)₅]⁺", "spin": "singlet", "spins_tried": ["singlet"], "coordination_number": 6, "shape": "octahedral", "opposite_each_other": ["H₂O and H₂O", "H₂O and H₂O", "H₂O and O of NO₃"], "bonds_to_the_centre": [{"donor": "O of NO₃", "B3LYP-D4_lengths_Å": [2.075], "ωB97M-V_bond_orders": [0.35]}, {"donor": "H₂O", "B3LYP-D4_lengths_Å": [2.134, 2.135, 2.136, 2.138, 2.139], "ωB97M-V_bond_orders": [0.3, 0.29, 0.3, 0.29, 0.28]}], "ωB97M-V_charges_e": {"Ru": 0.93, "NO₃": -0.76, "H₂O, on average": 0.17}, "most_positive_proton": {"on": "O", "ωB97M-V_charge_e": 0.436, "B3LYP-D4_bond_length_Å": 0.972}, "ωB97M-V_levels_eV": {"highest filled": -8.237, "lowest empty": 0.45}, "ωB97M-V_dipole_D": 16.44, "ωB97M-V_SMD_solvation_energy_kJ_per_mol": -381.6, "B3LYP-D4_zero_point_energy_kJ_per_mol": 374.6, "symmetry_number": 4, "searched": {"relaxations by the learned potential": 528, "constitutions ranked by DFT": 25, "forms that DFT began to relax": 11}, "other_forms": [{"form": "[Ru(NO₃)(H₂O)₄]⁺", "spin": "singlet", "shape": "octahedral", "donors": {"O of NO₃": 2, "H₂O": 4}, "free_energy_above_it_with_no_outer_waters_kJ_per_mol": {"ωB97M-V": 17.5, "PBE0-D3(BJ)": 16.4, "r²SCAN-D4": 7.4, "LC-ωPBE-D3(BJ)": 19.3}}], "B3LYP-D4_harmonic_wavenumbers_cm⁻¹": "4i 38 67 72 89 104 126 133 136 157 162 172 184 212 215 230 242 302 379 382 388 394 397 552 558 569 593 621 679 698 707 717 729 750 784 792 1066 1307 1456 1572 1585 1594 1595 1597 3680 3688 3730 3731 3731 3779 3782 3800 3801 3801", "B3LYP-D4_atoms_Å": "Ru 0.000 0.000 0.000; O -1.598 -1.168 -0.622; N -2.536 -0.760 -1.396; O -3.434 -1.556 -1.690; O -2.520 0.412 -1.823; O 0.319 0.781 -1.960; O 1.685 1.073 0.763; O 1.324 -1.617 -0.439; O -1.285 1.638 0.478; O -0.285 -0.843 1.944; H -0.553 1.003 -2.335; H 0.831 1.607 -1.973; H 1.683 2.022 0.555; H 2.537 0.741 0.431; H 1.102 -2.440 0.029; H 1.343 -1.858 -1.380; H -1.910 1.761 -0.261; H -0.826 2.488 0.580; H 0.257 -0.415 2.629; H -1.200 -0.772 2.265", "its_clusters_with_outer_waters": [{"hydrogen_bonds_given_to_the_outer_waters": 8, "hydrogen_bonds_taken_from_them": 4, "ωB97M-V_charge_on_them_e": 0.42, "B3LYP-D4_bonds_to_the_centre_Å": {"O of NO₃": [2.088], "H₂O": [2.134, 2.135, 2.141, 2.141, 2.149]}, "ωB97M-V_chemical_potential_less_that_with_no_outer_waters_kJ_per_mol": -27.3}], "the_first_cluster's_B3LYP-D4_atoms_Å": "Ru 0.000 0.000 0.000; O -1.663 -1.257 -0.120; N -2.714 -1.085 -0.832; O -3.640 -1.897 -0.701; O -2.785 -0.129 -1.629; O -0.243 0.683 -2.023; O 1.800 1.122 0.235; O 1.301 -1.541 -0.700; O -1.282 1.550 0.734; O 0.305 -0.687 2.005; H -1.216 0.609 -2.135; H -0.018 1.644 -2.137; H 1.729 2.110 0.172; H 2.462 0.859 -0.422; H 1.283 -2.336 -0.119; H 1.077 -1.816 -1.621; H -1.679 2.134 0.031; H -0.840 2.161 1.379; H 0.782 -0.021 2.566; H -0.537 -0.899 2.497; O 0.512 -1.677 -3.285; H 0.291 -0.740 -3.095; H 1.218 -1.647 -3.948; O 0.780 0.460 6.103; H 1.456 -0.077 6.544; H -0.023 -0.122 6.055; O -2.343 3.194 -1.105; H -2.926 2.690 -1.693; H -1.524 3.351 -1.628; O 1.096 -3.234 1.446; H 0.979 -2.346 1.858; H 1.850 -3.647 1.893; O 0.044 3.150 2.453; H -0.428 3.699 3.095; H 0.579 2.494 2.973; O 0.195 3.334 -2.146; H 0.698 3.614 -1.343; H 0.572 3.817 -2.896; O -1.492 -1.034 5.913; H -1.457 -1.892 6.363; H -1.685 -1.245 4.965; O 1.442 3.789 0.234; H 2.215 4.354 0.386; H 0.940 3.759 1.087; O 1.463 1.161 3.601; H 1.260 0.906 4.544; H 2.427 1.243 3.543; O -1.941 -1.420 3.258; H -1.990 -2.279 2.779; H -2.601 -0.819 2.827; O -3.477 0.391 1.941; H -2.718 0.864 1.521; H -3.913 1.051 2.499; O -1.696 -3.602 1.533; H -0.720 -3.685 1.584; H -1.816 -2.919 0.845"}], "run_times": ["a search by a learned potential (OrbMol-v2, with a cheap continuum), with single points by B3LYP-D4 in C-PCM water in PySCF, 4 runs (3 to 23 atoms): 18 to 374 s each on 8 vCPUs (AMD EPYC).", "relaxation of the likeliest forms by B3LYP-D4 in C-PCM water, in PySCF, 4 runs (20 atoms): 387 to 1,208 s each on 8 vCPUs (AMD EPYC).", "a search by a learned potential (OrbMol-v2, with a cheap continuum), with single points and forces by B3LYP-D4 in C-PCM water in PySCF, 4 runs (23 atoms): 356 to 643 s each on 8 vCPUs (AMD EPYC).", "relaxation of the likeliest forms by B3LYP-D4 in C-PCM water, in PySCF (3 atoms): 17 s on 4 vCPUs (AMD EPYC).", "vibrations by B3LYP-D4 in C-PCM water, in PySCF, 2 runs (2 to 3 atoms): 5 to 7 s each on 4 vCPUs (AMD EPYC).", "def2-TZVPD single points in PySCF, in four functionals in SMD water, and in ωB97M-V also in C-PCM and a vacuum, 8 runs (2 to 20 atoms): 5 to 847 s each on 4 vCPUs (AMD EPYC, Intel Xeon).", "vibrations by B3LYP-D4 in C-PCM water, in PySCF, 3 runs (17 to 20 atoms): 268 to 601 s each on 16 vCPUs (AMD EPYC).", "a search of outer waters by a learned potential (OrbMol-v2, with a cheap continuum), 2 runs (56 atoms): 748 to 1,182 s each on 32 vCPUs (AMD EPYC, Intel Xeon).", "relaxation with outer waters by B3LYP-D4 in C-PCM water, in PySCF (56 atoms): 1,634 s on 32 vCPUs (AMD EPYC).", "vibrations with outer waters by B3LYP-D4 in C-PCM water, in PySCF, 7 runs (56 atoms): 1,585 to 2,761 s each on 32 vCPUs (AMD EPYC, Intel Xeon).", "def2-TZVPD single points in PySCF, in three functionals in SMD water, 2 runs (56 atoms): 948 to 1,245 s each on 32 vCPUs (AMD EPYC, Intel Xeon).", "relaxation with outer waters by B3LYP-D4 in C-PCM water, in PySCF (56 atoms): 1,165 s on 16 vCPUs (AMD EPYC).", "relaxation by B3LYP-D4 in C-PCM water, in PySCF (2 atoms): 17 s on 4 vCPUs (AMD EPYC)."]}